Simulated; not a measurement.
{"formula": "Pu4Fe3Al16", "space_group": "P4/mmm", "property": "vacancy", "of": {"defect": "Al vacancy", "site": ["Al", "4j", 0.2754, 0.2754, 0], "ends_as": "Fe on Al's site beside a vacancy of Fe", "charge": 0}, "method": {"name": "r²SCAN supercell, relaxed in a fixed cell", "program": "dft", "known_error": "In 25 pure metals the vacancy's energy was 0.3 eV from the measured one on average and up to 1.1 eV off; no alloy or metallic compound was checked, and of magnetic compounds only two oxides, whose O vacancies were 0.3 and 0.9 eV too high."}, "notes": ["It is in a ferrimagnetic supercell of 92 atoms that repeats every 12.1 Å.", "In the compound the chemical potential of Al is at most its element's, and wherever it is lower, the vacancy costs less by as much.", "An element's sites are numbered in the order in which the structure lists them.", "The values leave out spin–orbit coupling.", "The remaining notes are on the crystal's structure and ground state.", "r²SCAN puts the magnetic metals Cr, Fe and Co too low in energy beside many of their compounds, so one that has been made can seem unstable, most of all where that element is among its competing phases.", "A partly filled 5f shell has several states in r²SCAN, and a calculation can end in one that is up to 0.1 eV per atom above the lowest, with another gap and another ranking of the magnetic orders. In our tests, r²SCAN's volumes for metals with moments on plutonium ran from 6% too small to 10% too large.", "The ground state's moments on plutonium are the spins alone, without the orbital moments that spin–orbit coupling brings. The real moments on plutonium, and their order, may be quite different, and in many such metals they vanish.", "DFT can miss strong correlation in the 5f bands of plutonium, so the real states at the Fermi level may be quite different.", "r²SCAN can give a metal moments that are too large, or that the real one lacks, and can choose the wrong order."], "caution": "Some of these results are doubtful; see the notes after them.", "values": {"formation_energy_with_its_atom_put_in_its_element_eV": 1.59, "the_same_with_no_atom_moved_eV": 2.46, "element_as": "fcc Al (space group Fm-3m)", "change_of_net_moment_muB": 1.6}, "structure": {"cell": {"a": 6.048, "c": 11.167}, "sites": [["Pu", "4i", 0, 0.5, 0.1913], ["Fe", "1a", 0, 0, 0], ["Fe", "2e", 0, 0.5, 0.5], ["Al", "2g", 0, 0, 0.2116], ["Al", "2h", 0.5, 0.5, 0.1926], ["Al", "4j", 0.2754, 0.2754, 0], ["Al", "8r", 0.2517, 0.2517, 0.3809]], "relaxed_in": "r²SCAN", "starting_structure": "a calculated one from the Alexandria database"}, "ground_state": {"method": "r²SCAN", "program": "dft", "energy_above_hull_meV_per_atom": 19, "magnetic_order": "ferrimagnetic"}, "notes_on_the_results": {"notes": ["Of the sites that DFT relaxed, the cheapest is Al3.", "Relaxing moves the nearest atoms: 1 Fe by 2.04 Å inwards; 2 Al by 0.10 Å inwards on average. One Fe atom moves into the empty site and leaves its own, so the defect is an antisite beside a vacancy of Fe. The distances that shorten by 0.4 Å or more, to under 3.6 Å, are 2 Fe–Pu from 3.71 to 2.94 Å, 2 Fe–Pu from 3.70 to 3.17 Å, 2 Al–Fe from 4.69 to 2.83 Å, 4 Al–Al from 3.34 to 2.91 Å and 2 Al–Fe from 4.79 to 3.06 Å.", "A learned potential (PET-OMat) gave DFT its first guesses. It also pushed the atoms around this vacancy to look for other minima, and the lowest that it reached in that way led DFT to the form that counts. Such a search can miss a still lower one. Also relaxed: Al1 from a pushed guess, at the same energy (its largest move is Fe's 2.08 Å and its shortest new contact is Al–Al at 2.88 Å); Al3 from its first guess, 0.59 eV higher (its largest move is Fe's 0.29 Å); Al2, 0.65 eV higher (its largest move is Al's 0.12 Å); Al1 from its first guess, 0.80 eV higher. Part of that comparison is only on the relaxation's coarser k-points. A further site was relaxed only with that potential, which can't rule out Al4.", "The supercell may have ended in another state of the 5f electrons than the perfect crystal, which would shift this energy.", "The remaining notes are on the crystal's structure and ground state.", "In its magnetic order, a distortion shifts atoms by up to 0.01 Å, which is averaged out in the structure that is given."]}, "run_times": {"this_property": ["The learned potential PET-OMat, relaxations of a supercell with a vacancy (91 atoms, 4 defect positions): 1.9 min on 16 vCPUs (AMD EPYC).", "r²SCAN relaxation in a fixed cell, 5 runs (3×3×3 k-mesh, spin-polarised): from 54 min (91 atoms, 4 steps) to 2.3 h (92 atoms, 6 steps) on 16 vCPUs, summing to 7.5 h.", "r²SCAN relaxation in a fixed cell (91 atoms, 3×3×3 k-mesh, spin-polarised, 5 steps): 2.5 h on 32 vCPUs (Intel Xeon).", "r²SCAN relaxation in a fixed cell, with its SCF unconverged (91 atoms, 3×3×3 k-mesh, spin-polarised): 45 min on 16 vCPUs (Intel Xeon).", "r²SCAN single point, 5 runs (spin-polarised): from 47 s (23 atoms, 108 k-points) to 3.9 h (91 atoms, 96 k-points) on 16 vCPUs, summing to 5.4 h.", "r²SCAN single point, 2 runs (91 atoms, spin-polarised): 34 min (3×3×3 k-mesh) and 2.2 h (96 k-points) on 32 vCPUs.", "r²SCAN single point, with its SCF unconverged (91 atoms, 3×3×3 k-mesh, spin-polarised): 48 min on 16 vCPUs (Intel Xeon).", "r²SCAN single point, with its SCF unconverged (91 atoms, 96 k-points, spin-polarised): 2.2 h on 32 vCPUs (Intel Xeon).", "r²SCAN single point, out of memory (91 atoms, 96 k-points, spin-polarised): 5 s on 32 vCPUs (Intel Xeon).", "Together these used 471 vCPU-hours.", "Its runs, timed or not, include those on the perfect crystal, but not any shared ones behind its element's energy."]}}